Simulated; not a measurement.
{"material": "amorphous Sb₅₇In₈Te₃₅", "family": "selector and phase-change alloys", "design": {"base": "Sb", "second": "Te", "second_percent": 35, "third": "In", "third_percent": 8, "fourth": null, "fourth_percent": 0}, "nominal_atomic_percent": {"In": 8.0, "Sb": 57.0, "Te": 35.0}, "method": "A learned potential (a NEP) cooled 6 melts of about 100 atoms (starting temperature 1200 K) at 0.7 to 6.3 K/ps, under 0.3 GPa, and another, PET-MAD, annealed them. r²SCAN+rVV10 then relaxed each glass's atoms and volume at 0 K. The melts were cooled under a load, which was chosen to bring six trial glasses near their measured densities. So fast a quench leaves more disorder than a real glass has, and the composition may really crystallise or unmix. The cells were relaxed in r²SCAN+rVV10 at one k-point, without spin, first by VASP and then more tightly by our DFT code, which moved a cell's atoms by up to 1.76 Å. The density, the neighbours, the spectrum and HSE06's levels are our DFT code's, of the cells as it left them. The moduli, the formation energy and any dielectric constant are VASP's, of the cells as VASP had left them. A cell counts as relaxed if no force is over 0.15 eV/Å. A learned potential proposes how the ions follow a strain or a field, and directions in which it slides are pinned. That can leave one cell's modulus a fifth too high. The moduli are Voigt's averages, an upper bound. Neighbours are counted within 0.4 Å of the sum of their covalent radii but not across four-membered rings, and their means are over the atoms. The mean bond length averages each kind of bond's median. The formation energy is from the elements' crystals and molecules, whose runs had their own cutoff and k-meshes, with no correction. The electrons' responses are plain r²SCAN's. The spectrum is our DFT code's, of independent electrons on a 2×2×2 mesh, with the empty bands raised by HSE06's shift. Tauc's line is fitted where α is 100,000 to 400,000 per cm. The index is at 1550 nm, from that spectrum alone. The index leaves out the defects' absorption, below the Tauc gap or under 0.25 eV in r²SCAN. A nearly gapless cell's index can be a fifth from the others'. In plain r²SCAN the mean gap of the cells is 0.41 eV at Γ, but 0.15 eV on the spectrum's mesh, so a gap at Γ can overstate a cell's band gap.", "check_against_measurements": {"summary": "Against measurements on chalcogenide films and glasses, this method's mean error, and its root-mean-square error in a change, were: density 3% low and 4% (32 cases, and 1 with no value); Young's modulus 14% low and 20% (32 cases); index 7% high and 11% (18 cases); dielectric constant κ 4% high and 24% (8 cases, and 2 with no value); Tauc gap 22% low and 29% (27 cases). Over amorphous materials of all sorts, they were 1% high and 2% for 50 bond lengths, and 1% high and 13% for 53 coordination numbers. Between like materials the Tauc gap did no better than predicting no change. There were too few cases to judge dielectric constant κ. No formation energy or thermal conductivity was compared. The check didn't have our DFT code's relaxation, spectra and levels, so the errors with those are untested.", "properties": {"density": {"bar": "met", "least_change_taken_as_resolved": "10%"}, "Young's modulus": {"bar": "missed, with an error in a change of 20%, against a bar of 13% and 44% for predicting no change", "least_change_taken_as_resolved": "22%"}, "refractive index": {"bar": "missed, with an error in a change of 11%, against a bar of 3.5% and 22% for predicting no change", "least_change_taken_as_resolved": "13%"}, "mean bond length": {"bar": "missed, with an error in a change of 2.7% among films, against a bar of 2% and 22% for predicting no change", "least_change_taken_as_resolved": "4%"}, "mean coordination number": {"bar": "missed, with an error in a change of 13% (15% among films), against a bar of 10% and 69% for predicting no change", "least_change_taken_as_resolved": "17%"}}, "failed": {"Tauc gap, between like materials": "an error in a change of 29%, against a bar of 9% and 24% for predicting no change"}}, "caution": "Some of these results are doubtful; see the notes after them.", "density_g_per_cm3": {"mean": 6.074, "standard_error": 0.049, "cells": 5}, "youngs_modulus_gpa": null, "refractive_index": {"mean": 5.802, "standard_error": 0.21, "cells": 5}, "tauc_gap_ev": {"mean": 0.334, "standard_error": 0.067, "cells": 5}, "mean_coordination": {"mean": 2.964, "standard_error": 0.025, "cells": 5}, "mean_bond_length_angstrom": {"mean": 2.904, "standard_error": 0.005, "cells": 5}, "formation_energy_ev_per_atom": {"mean": 0.015, "standard_error": 0.003, "cells": 5}, "reuss_lower_bound_on_youngs_modulus_gpa": null, "neighbours": {"In": {"In": {"number": 0.1, "median_distance_angstrom": 2.829}, "Sb": {"number": 0.975, "median_distance_angstrom": 2.886}, "Te": {"number": 2.7, "median_distance_angstrom": 2.901}}, "Sb": {"In": {"number": 0.136, "median_distance_angstrom": 2.886}, "Sb": {"number": 2.035, "median_distance_angstrom": 2.915}, "Te": {"number": 1.056, "median_distance_angstrom": 2.896}}, "Te": {"In": {"number": 0.614, "median_distance_angstrom": 2.901}, "Sb": {"number": 1.716, "median_distance_angstrom": 2.896}, "Te": {"number": 0.023, "median_distance_angstrom": 3.032}}}, "spectrum": {"note": "Near and below the gap it includes the defect states that so fast a quench leaves. There one cell's transition can dominate, and so coarse a mesh can exaggerate it. Points that those lowest transitions dominate are left out.", "photon_energy_ev": [0.8, 1.3, 1.8, 2.3, 2.8, 3.3], "epsilon_2": [15.858, 22.597, 26.523, 25.485, 22.904, 18.142]}, "each_cells_hse06_gap_between_levels_at_gamma_ev": [0.512, 0.408, 0.773, 0.493, 0.619], "hse06_shift_of_the_spectrum_ev": 0.201, "each_cells_refractive_index": [6.383, 5.846, 5.09, 5.705, 5.99], "notes_on_the_results": {"why_null": "Values of youngs_modulus_gpa and reuss_lower_bound_on_youngs_modulus_gpa that aren't known to be sound are left out.", "remarks": ["4 of the 6 melts showed Bragg peaks at first, and ended amorphous only when cooled again, faster.", "1 of the 6 melts ended with crystallites or stacked layers, and is left out.", "Cell 1 gave no response to a field. As VASP had left it, its gap in r²SCAN is under 0.25 eV, which is too narrow for a finite field.", "Cell 2 gave no response to a field. As VASP had left it, its gap in r²SCAN is under 0.25 eV, which is too narrow for a finite field.", "Cell 4 gave no response to a field. As VASP had left it, its gap in r²SCAN is under 0.25 eV, which is too narrow for a finite field.", "HSE06's highest filled and lowest empty levels at Γ may be a defect's.", "HSE06's shift is how much further apart it puts the six levels on each side of the gap, on average, than r²SCAN does.", "Tauc's line is fitted to the cells' mean r²SCAN spectrum of independent electrons, raised by HSE06's shift, where α is 100,000 to 400,000 cm⁻¹.", "The cells that have a spectrum have a mean density of 6.074 g/cm³.", "These cells' mean spectrum absorbs at the index's wavelength (α is about 100,000 cm⁻¹), so that figure is the real part."]}, "run_times": ["melt and quench on a learned NEP in LAMMPS, and an anneal on PET-MAD-S 1.6, 6 runs (98 to 102 atoms): 681 to 1,053 s each on 4 vCPUs (Intel Xeon).", "r²SCAN+rVV10 relaxation in our DFT code, 5 runs (98 to 102 atoms): 76 to 434 s each on 8 vCPUs (AMD EPYC, Intel Xeon).", "r²SCAN optical spectrum and HSE06 levels in our DFT code, 5 runs (98 to 102 atoms): 113 to 304 s each on 16 vCPUs (AMD EPYC)."]}